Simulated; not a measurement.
{"material": "amorphous SiO₂/largely crystalline HfO₂ with an oxide layer of 50% Gd and 50% Sc, at 3.6×10¹⁴ cations/cm²", "family": "thinner and thicker dipole layers between amorphous silica and largely crystalline hafnia", "design": {"dopant": "Gd", "codopant": "Sc", "share": 50, "cations": 4}, "added_cations_1e14_per_cm2": {"Gd": 1.81, "Sc": 1.81}, "method": "Learned potentials made this structure. NEP89 quenched the two films, and PET-MAD relaxed them, and then, with every mass set to 25 u, melted the middle of the stack at 5000 K, held it at 3200 K for 4.5 ps, cooled it to 1400 K in 9 ps and then to 100 K, and relaxed it. r²SCAN in VASP at 420 eV (PAW, Γ point, dipole correction) then relaxed it for up to 12 steps, towards 0.12 eV/Å. Atoms tagged 0 stayed where the potentials put them, and those tagged 2 moved as one body. A threshold shift is the vacuum step of a blank, which is the same stack with a layer of HfO₂, less this stack's. The learned potential is poor for open 4f shells, so it melted Y in place of Gd, and only the DFT relaxation tells the two apart. There Gd is trivalent, with its 4f electrons held in the core, so their levels are left out of the gap. Our DFT code has no PAW file of Eu, Gd or Yb with 4f in the core, so VASP calculated these cells. The undoped ones are our DFT code's. The blank's layer has as many cations as this one. What HSE06 adds to the blank is taken from a blank with eight. No cell was tested for whether bonds still join the silica to the hafnia.", "check_against_measurements": "At this dose the method failed its check. With La, Al and Y, mean shifts from the blank were 0.165 V off, where predicting no shift gives 0.166, though the three came out in the measured order. From the stack with no layer, which wasn't the check's zero, they were 0.05 V off. The measured values were interpolated or scaled from other doses, and the other elements and quantities are unchecked at this one. Measured with Gd alone, in other stacks: about −0.35 V from a cap of unknown dose, though +0.11 V without the gate's silicon overlayer (Caraveo-Frescas et al., Applied Physics Letters, 2012). Measured with Sc alone, in other stacks: −0.05 V for a whole film of its oxide, with fixed charge taken out (Adachi et al., ECS Transactions 11(4), 157, 2007).", "limits": "There is no silicon channel, gate metal or fixed charge, and the layer was put at the interface by hand. The potentials have no explicit long-range electrostatics. PET-MAD's energies favour large dipoles more than r²SCAN's do, so it probably exaggerates differences between layers. The slab's free faces can set its gap. The melt's height is fixed by an assumed volume for each oxide, which the added thickness mostly repeats.", "note": "This is one small glass. Its step scatters from glass to glass by 0.6 to 1.2 V, depending on the layer, so only the mean of many is a prediction. A state's shares are of its weight inside VASP's PAW spheres, and another division would give other shares.", "zero_of_the_shifts": "The blank only adds HfO₂ to HfO₂, which should shift nothing, yet its vacuum step lies 0.21 ± 0.05 V from that of the stack with no layer, for an unknown cause. So the zero of these shifts is unsure by about that much, and those from the blank were mostly more negative than the measured ones. This layer's mean shift is negative from the blank and positive from the stack with no layer, so the calculation doesn't show which way it moves a threshold.", "threshold_shift_of_all_cells_V": {"mean": -0.132, "standard_error": 0.083, "cells": 128, "mean_from_the_stack_with_no_layer": 0.081}, "r2SCAN": {"vacuum_step_hafnia_less_silica_eV": -1.806, "slab_gap_eV": 3.742, "highest_filled_state_shares": {"Si": 0.01, "O": 0.98, "Hf": 0.0, "Gd": 0.01, "Sc": 0.0}, "lowest_empty_state_shares": {"Si": 0.0, "O": 0.2, "Hf": 0.79, "Gd": 0.0, "Sc": 0.01}, "threshold_shift_V": 0.874, "largest_force_left_eV_per_angstrom": 0.264, "dopants": {"Gd": {"effective_coordination_number": 4.57, "oxygen_bond_angstrom": 2.256, "share_of_its_oxygens_on_Si": 0.73, "share_of_its_oxygens_on_Hf": 0.36}, "Sc": {"effective_coordination_number": 4.68, "oxygen_bond_angstrom": 2.071, "share_of_its_oxygens_on_Si": 0.22, "share_of_its_oxygens_on_Hf": 0.89}}, "Si_O_Si_bridges": 42, "oxygens_on_one_Si": 12, "O_O_bonds": 0}, "structure_from_the_learned_potentials": {"cell_angstrom": [10.5, 10.5, 28.0], "elements": "Si O Si O O Si Si O Si O O O O Si O Si O O O O Si O Si O O Si Si Si O O O O Si O O Si O O O Si O O O Si O Si O O O O O O O Si Si O O O O O O O Si Si Si O Si O O Si O O O Hf O O O Hf Hf O Hf O O O O O O O O O O Hf O O O Hf O O O Hf O O O O O Hf O O O Hf O Hf O Hf Hf O Hf O O O O O Hf Hf O Hf Hf O O O Hf O Hf Hf O O Hf O O O Hf O Hf Hf Gd O O Gd O O Sc Sc O O", "tags": "0000110001101111111110100001111010101101010011010100110011100000000011001221112122121221222111111121221122212212212212111222111122122112212221111111111111", "positions_angstrom": [[4.75, 7.036, 8.728], [2.42, 5.132, 5.982], [0.911, 1.338, 6.247], [9.968, 1.146, 5.478], [5.396, 0.39, 12.266], [7.158, 5.506, 9.342], [4.015, 5.354, 6.36], [6.361, 6.863, 8.938], [9.177, 10.267, 5.911], [10.309, 8.094, 9.946], [3.058, 10.046, 11.461], [8.077, 5.046, 8.08], [2.653, 1.859, 16.608], [3.921, 10.498, 12.823], [6.021, 4.377, 9.637], [0.294, 6.804, 13.318], [3.434, 4.682, 10.245], [10.141, 8.216, 12.746], [4.464, 0.253, 9.326], [2.08, 9.1, 9.367], [2.011, 4.765, 9.453], [4.184, 5.686, 7.968], [3.599, 9.482, 9.932], [8.884, 2.545, 8.192], [4.571, 6.675, 5.571], [6.017, 2.934, 6.334], [1.333, 4.062, 6.575], [6.061, 1.673, 11.544], [10.482, 5.608, 12.303], [0.77, 3.441, 16.073], [3.284, 1.156, 13.796], [9.097, 10.41, 7.551], [4.897, 4.306, 10.807], [2.568, 8.235, 5.591], [4.881, 2.78, 11.365], [8.727, 3.839, 7.219], [1.883, 7.078, 13.439], [6.696, 1.335, 10.073], [7.56, 3.459, 6.13], [10.091, 9.441, 13.889], [10.188, 4.301, 6.582], [7.207, 2.171, 12.532], [1.618, 2.688, 5.741], [0.97, 7.788, 8.943], [1.68, 6.331, 9.125], [0.316, 4.076, 11.903], [4.386, 8.223, 7.667], [4.492, 7.083, 15.094], [6.209, 0.022, 7.586], [9.826, 0.731, 9.953], [0.701, 8.116, 7.409], [10.209, 9.089, 5.39], [0.963, 4.071, 10.446], [8.322, 3.25, 12.949], [6.171, 10.5, 5.956], [0.667, 1.459, 7.846], [7.818, 5.808, 10.787], [6.941, 7.275, 12.923], [4.278, 7.958, 10.045], [5.818, 1.536, 5.495], [7.659, 10.104, 5.381], [1.819, 3.884, 8.097], [4.148, 8.184, 6.045], [5.887, 1.155, 8.696], [1.2, 8.951, 6.105], [4.926, 4.071, 5.942], [9.696, 1.158, 8.437], [5.078, 9.391, 5.455], [9.417, 3.29, 11.758], [6.969, 5.868, 12.206], [1.77, 10.483, 6.116], [5.759, 2.565, 7.905], [9.928, 6.378, 17.536], [4.365, 2.453, 22.195], [0.364, 9.457, 20.607], [5.727, 5.679, 17.108], [0.431, 9.223, 17.614], [7.495, 2.592, 17.986], [7.03, 7.703, 21.092], [9.634, 1.622, 17.962], [4.367, 5.952, 22.194], [3.221, 0.704, 22.617], [10.094, 6.425, 14.76], [5.664, 7.702, 22.565], [8.393, 4.052, 16.862], [0.366, 5.955, 20.606], [5.615, 9.456, 20.608], [5.928, 2.18, 16.882], [0.412, 4.203, 22.561], [8.14, 2.453, 20.803], [8.143, 5.954, 20.801], [1.332, 6.005, 18.093], [1.904, 7.652, 19.016], [4.368, 0.222, 18.358], [3.383, 5.317, 18.036], [4.909, 6.377, 18.768], [0.672, 8.919, 15.03], [8.408, 9.18, 17.723], [8.471, 4.204, 22.614], [9.594, 8.073, 16.302], [5.612, 2.455, 20.608], [3.223, 7.704, 22.616], [1.251, 3.443, 13.073], [1.295, 4.106, 18.843], [0.361, 2.452, 20.604], [9.616, 2.452, 22.191], [3.22, 4.204, 22.619], [1.559, 0.646, 18.924], [5.662, 4.202, 22.564], [9.619, 9.453, 22.195], [7.775, 7.124, 16.128], [9.616, 5.952, 22.192], [0.414, 0.705, 22.564], [2.736, 8.154, 14.877], [1.78, 4.204, 21.091], [2.893, 9.454, 20.804], [3.963, 5.47, 16.057], [5.615, 5.953, 20.607], [4.376, 8.213, 18.377], [6.795, 7.49, 18.943], [2.162, 6.594, 16.28], [8.473, 0.706, 22.619], [4.367, 9.454, 22.193], [7.03, 0.704, 21.093], [9.048, 2.959, 14.337], [2.611, 9.44, 18.237], [6.225, 9.427, 18.31], [4.121, 9.215, 13.776], [2.89, 2.454, 20.806], [2.894, 5.953, 20.805], [9.709, 10.231, 18.756], [5.663, 0.705, 22.566], [1.779, 0.703, 21.089], [2.186, 2.68, 14.624], [5.887, 9.803, 16.372], [8.142, 9.454, 20.811], [1.781, 7.704, 21.09], [7.274, 0.648, 18.956], [8.472, 7.701, 22.618], [0.414, 7.705, 22.563], [7.029, 4.204, 21.09], [7.042, 4.237, 18.994], [4.481, 0.845, 16.535], [1.057, 2.407, 17.866], [0.43, 9.847, 11.041], [3.586, 3.962, 14.883], [5.416, 5.35, 11.929], [6.477, 8.255, 14.708], [7.648, 4.73, 13.173], [3.021, 9.63, 16.338], [7.785, 5.842, 17.674], [9.635, 4.445, 15.387], [8.712, 9.262, 14.753], [0.037, 0.208, 13.065]]}, "structure_after_r2SCAN": {"cell_angstrom": [10.5, 10.5, 28.0], "elements": "Si O Si O O Si Si O Si O O O O Si O Si O O O O Si O Si O O Si Si Si O O O O Si O O Si O O O Si O O O Si O Si O O O O O O O Si Si O O O O O O O Si Si Si O Si O O Si O O O Hf O O O Hf Hf O Hf O O O O O O O O O O Hf O O O Hf O O O Hf O O O O O Hf O O O Hf O Hf O Hf Hf O Hf O O O O O Hf Hf O Hf Hf O O O Hf O Hf Hf O O Hf O O O Hf O Hf Hf Gd O O Gd O O Sc Sc O O", "tags": "0000110001101111111110100001111010101101010011010100110011100000000011001221112122121221222111111121221122212212212212111222111122122112212221111111111111", "positions_angstrom": [[4.75, 7.036, 8.728], [2.42, 5.132, 5.982], [0.911, 1.338, 6.247], [9.968, 1.146, 5.478], [5.383, 0.36, 12.254], [7.158, 5.5, 9.329], [4.015, 5.354, 6.36], [6.361, 6.863, 8.938], [9.177, 10.267, 5.911], [10.323, 8.097, 9.968], [3.056, 10.0, 11.433], [8.077, 5.046, 8.08], [2.729, 1.662, 16.596], [3.906, 10.452, 12.791], [6.025, 4.368, 9.619], [0.375, 6.739, 13.301], [3.456, 4.688, 10.236], [10.213, 8.169, 12.79], [4.459, 0.252, 9.323], [2.089, 9.088, 9.33], [2.018, 4.75, 9.466], [4.184, 5.686, 7.968], [3.601, 9.464, 9.902], [8.884, 2.545, 8.192], [4.571, 6.675, 5.571], [6.017, 2.934, 6.334], [1.333, 4.062, 6.575], [6.066, 1.644, 11.547], [10.524, 5.589, 12.252], [0.864, 3.303, 16.15], [3.207, 1.121, 13.68], [9.097, 10.41, 7.551], [4.913, 4.297, 10.796], [2.568, 8.235, 5.591], [4.909, 2.776, 11.37], [8.727, 3.839, 7.219], [1.967, 7.014, 13.414], [6.698, 1.32, 10.073], [7.56, 3.459, 6.13], [10.188, 9.363, 13.962], [10.188, 4.301, 6.582], [7.23, 2.086, 12.545], [1.618, 2.688, 5.741], [0.97, 7.788, 8.943], [1.654, 6.314, 9.152], [0.364, 4.037, 11.942], [4.386, 8.223, 7.667], [4.592, 6.959, 15.052], [6.209, 0.022, 7.586], [9.82, 0.725, 9.955], [0.701, 8.116, 7.409], [10.209, 9.089, 5.39], [1.041, 3.995, 10.495], [8.348, 3.163, 12.966], [6.171, 10.5, 5.956], [0.667, 1.459, 7.846], [7.857, 5.761, 10.762], [7.05, 7.191, 12.93], [4.267, 7.939, 10.043], [5.818, 1.536, 5.495], [7.659, 10.104, 5.381], [1.819, 3.884, 8.097], [4.148, 8.184, 6.045], [5.887, 1.155, 8.696], [1.2, 8.951, 6.105], [4.926, 4.071, 5.942], [9.696, 1.158, 8.437], [5.078, 9.391, 5.455], [9.479, 3.219, 11.812], [7.024, 5.803, 12.181], [1.77, 10.483, 6.116], [5.759, 2.565, 7.905], [10.083, 6.138, 17.486], [4.494, 2.23, 22.189], [0.494, 9.234, 20.601], [5.845, 5.528, 17.082], [0.557, 8.984, 17.65], [7.621, 2.387, 18.023], [7.16, 7.48, 21.086], [9.762, 1.396, 17.982], [4.496, 5.729, 22.188], [3.351, 0.481, 22.611], [10.206, 6.315, 14.75], [5.793, 7.478, 22.558], [8.51, 3.837, 16.915], [0.496, 5.732, 20.6], [5.744, 9.232, 20.602], [6.036, 1.985, 16.968], [0.541, 3.98, 22.555], [8.27, 2.23, 20.797], [8.272, 5.73, 20.795], [1.486, 5.773, 18.066], [2.02, 7.412, 19.02], [4.458, 0.019, 18.42], [3.519, 5.135, 18.0], [5.037, 6.162, 18.766], [0.79, 8.798, 15.068], [8.537, 8.966, 17.758], [8.6, 3.98, 22.608], [9.736, 7.877, 16.315], [5.741, 2.231, 20.602], [3.352, 7.481, 22.61], [1.257, 3.473, 13.189], [1.476, 3.892, 18.864], [0.491, 2.229, 20.598], [9.745, 2.229, 22.185], [3.349, 3.981, 22.613], [1.683, 0.43, 18.929], [5.791, 3.979, 22.558], [9.748, 9.229, 22.189], [7.914, 6.935, 16.14], [9.745, 5.729, 22.186], [0.544, 0.481, 22.558], [2.842, 8.026, 14.872], [1.909, 3.98, 21.085], [3.022, 9.231, 20.798], [4.102, 5.34, 16.028], [5.744, 5.73, 20.601], [4.504, 7.996, 18.388], [6.913, 7.275, 18.955], [2.299, 6.428, 16.27], [8.602, 0.482, 22.613], [4.496, 9.23, 22.187], [7.159, 0.48, 21.087], [9.036, 2.874, 14.377], [2.734, 9.208, 18.266], [6.336, 9.225, 18.34], [4.089, 9.189, 13.775], [3.019, 2.231, 20.8], [3.023, 5.729, 20.798], [9.845, 10.007, 18.762], [5.792, 0.482, 22.56], [1.908, 0.48, 21.083], [2.24, 2.594, 14.654], [5.979, 9.658, 16.435], [8.271, 9.231, 20.805], [1.91, 7.48, 21.084], [7.376, 0.435, 18.978], [8.602, 7.477, 22.612], [0.543, 7.482, 22.557], [7.158, 3.98, 21.084], [7.14, 4.036, 19.007], [4.572, 0.672, 16.628], [1.173, 2.198, 17.888], [0.454, 9.857, 11.068], [3.71, 3.786, 14.934], [5.453, 5.347, 11.907], [6.622, 8.127, 14.758], [7.658, 4.638, 13.141], [3.148, 9.442, 16.388], [7.906, 5.646, 17.693], [9.743, 4.32, 15.424], [8.829, 9.127, 14.846], [0.07, 0.169, 13.167]]}, "run_times": ["melt and quench of 2 cells with the learned potential PET-MAD, 64 runs (154 atoms): 2,725 to 5,747 s each on 4 vCPUs (AMD EPYC, Intel Xeon).", "r²SCAN relaxation in VASP, 128 runs (154 atoms): 889 to 4,118 s each on 16 vCPUs (AMD EPYC, Intel Xeon).", "HSE06 single point in VASP, 4 runs (154 atoms): 1,072 to 1,148 s each on 16 vCPUs (AMD EPYC, Intel Xeon)."]}